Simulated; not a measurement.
{"formula": "Li4Ga3Si3O12Br", "space_group": "P-43n", "property": "elastic stiffness", "method": {"name": "r²SCAN, from the stresses under strains of about 1% with the atoms relaxed, at 0 K", "program": "dft", "known_error": "In our tests of r²SCAN on semiconductors and insulators without moments, the bulk modulus was typically 6% from the measured one (167 crystals), and the shear modulus 4%, mostly too high (57)."}, "notes": ["The constants are the independent ones, in Voigt's notation.", "The first three moduli are a polycrystal's, as Hill's means of Reuss's and Voigt's bounds, and they give the sound speeds and the Debye temperature. The hydrostatic bulk modulus is a single crystal's, in the limit of zero pressure. The minimum conductivity is Cahill's estimate of what vibrations alone would carry in the same solid fully disordered, at high temperature, and isn't the crystal's.", "An elastically stable crystal can still have unstable vibrations.", "The remaining notes are on the crystal's structure and ground state.", "The gap in r²SCAN is typically 20 to 30% too narrow, by our tests."], "structure": {"cell": {"a": 8.551}, "sites": [["Li", "8e", 0.1785, 0.1785, 0.1785], ["Ga", "6c", 0.25, 0.5, 0], ["Si", "6d", 0.25, 0, 0.5], ["O", "24i", 0.0967, 0.3725, 0.6464], ["Br", "2a", 0, 0, 0]], "relaxed_in": "r²SCAN", "starting_structure": "a calculated one from the Materials Project"}, "values": {"bulk_modulus_GPa": 59.1, "shear_modulus_GPa": 31.4, "young_modulus_GPa": 80.0, "poisson_ratio": 0.27, "elastically_stable": true, "elastic_constants_GPa": {"C11": 88.0, "C12": 44.7, "C44": 40.2}, "density_g_per_cm3": 3.15, "hydrostatic_bulk_modulus_GPa": 59.1, "bulk_modulus_bounds_GPa": [59.1, 59.1], "shear_modulus_bounds_GPa": [30.0, 32.8], "universal_anisotropy_index": 0.46, "bulk_over_shear_modulus": 1.88, "young_moduli_along_x_y_z_GPa": [57.9, 57.9, 57.9], "linear_compressibilities_along_x_y_z_per_TPa": [5.64, 5.64, 5.64], "longitudinal_sound_speed_km_per_s": 5.66, "transverse_sound_speed_km_per_s": 3.16, "mean_sound_speed_km_per_s": 3.51, "debye_temperature_K": 438, "minimum_lattice_thermal_conductivity_W_per_m_K": 1.2}, "ground_state": {"method": "r²SCAN", "program": "dft", "energy_above_hull_meV_per_atom": 0, "magnetic_order": "none"}, "run_times": {"this_property": ["r²SCAN relaxation in a fixed cell for the elastic constants, 3 runs (46 atoms, 32 k-points): from 11 s (2 steps) to 63 s (5 steps) on 16 vCPUs (AMD EPYC), summing to 2.0 min."]}}